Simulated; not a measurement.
{"formula": "Ti2AlB2", "space_group": "P4/mbm", "property": "electric field gradients and quadrupole couplings", "method": {"name": "r²SCAN", "program": "dft", "known_error": "In our tests on 74 crystals, 83 quadrupole couplings of various elements lay typically 10% from the measured ones, and within 25% four times in five, though small ones can be far off."}, "notes": ["The gradients are for atoms at rest. Vzz is the tensor's principal value of largest size. A coupling is the size of eQVzz/h, for the isotope's tabulated quadrupole moment Q (Stone, IAEA, INDC(NDS)-0833, 2021)."], "caution": "Some of these results are doubtful; see the notes after them.", "structure": {"cell": {"a": 5.743, "c": 3.378}, "sites": [["Ti", "4g", 0.1762, 0.6762, 0], ["Al", "2b", 0, 0, 0.5], ["B", "4h", 0.3926, 0.8926, 0.5]], "relaxed_in": "r²SCAN", "starting_structure": "a calculated one from the Alexandria database"}, "values": {"sites": {"Ti": {"Vzz_1e21_V_per_m2": 3.29, "asymmetry": 0.76, "isotope": "49Ti", "quadrupole_coupling_size_MHz": 19.6, "highest_NQR_line_MHz": 3.95}, "Al": {"Vzz_1e21_V_per_m2": -0.23, "asymmetry": 0.0, "Vzz_axis": "along c", "isotope": "27Al", "quadrupole_coupling_size_MHz": 0.823, "highest_NQR_line_MHz": 0.247}, "B": {"Vzz_1e21_V_per_m2": 0.41, "asymmetry": 0.68, "isotope": "11B", "quadrupole_coupling_size_MHz": 0.402, "highest_NQR_line_MHz": 0.216}}}, "ground_state": {"method": "r²SCAN", "program": "dft", "energy_above_hull_meV_per_atom": 88, "magnetic_order": "none"}, "notes_on_the_results": {"notes": ["By Löwdin's projections, Al's p orbital along the axis of Vzz holds 0.85 electrons, and the two across it 0.69 each on average. These counts move charge from anions to cations, so they compare only between sites with like neighbours, and to about 0.03 electron. In our tests an imbalance of under 0.2 electron followed the gradient poorly.", "At Ti and B, a coarser mesh of k-points may change the gradient by up to a quarter, or by 0.04 × 10²¹ V/m² where it is small.", "The remaining notes are on the crystal's structure and ground state.", "Another structure of this formula, one from Alexandria in space group Cmmm, lies 63 meV per atom below the crystal."]}, "run_times": {"this_property": ["r²SCAN single point with electric field gradients (10 atoms, 3,332 k-points): 12 s on 16 vCPUs (Intel Xeon).", "r²SCAN single point with electric field gradients (10 atoms, 1,664 k-points): 26 s on 4 vCPUs (Intel Xeon).", "r²SCAN single point (10 atoms, 720 k-points): 24 s on 4 vCPUs (Intel Xeon).", "Together these used 6.5 vCPU-minutes."]}}